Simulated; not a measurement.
{"formula": "Ca7Co4Sn13", "space_group": "P4/m", "property": "orbital make-up of the electronic states", "method": {"name": "r²SCAN, with Löwdin's projections of the states", "program": "our DFT code", "known_error": "In our tests on 61 crystals, our DFT code and VASP agreed within 0.05 eV on a centre and 1 point on a share nine times in ten, but another choice of orbitals often changes a share by 10 to 60% of itself, and typically moves a centre by 0.1 eV, or by 0.3 for an early metal's d and 0.7 for a metal's p."}, "notes": ["Our DFT code projects the states on free atoms' orbitals, made orthogonal by Löwdin's method, and our own script averages over energy, so counts and shares are approximate.", "A shell's centre is the mean energy of the middle 80% of its filled states, over all its element's atoms, and its marks are the means around their 10% and 90% points. Its count includes its share of the bonds, so a formally empty shell has one too.", "Energies are from the Fermi level, and states are counted down to −12 eV, or −17 for Sn 5s and Sn 5p. A shell may have gaps between its marks, so its centre is a mean and needn't be a level. Weight in a distant band can pull a mark far out, and the centre too.", "Densities of states are of both spins, and are converged to about 5%, except beside narrow peaks and in dips. Those at the Fermi level are averaged over about 0.1 eV, so beside a steep edge they take in its tail.", "The rest of the states lies in shells that aren't named, such as most elements' outer s, or in no orbital, as between the atoms. Most metals' empty p shells aren't projected on, so their neighbours' counts and shares take in part of that weight.", "The empty d shell of Ca is projected on for the shares, and not for the counts.", "The d shell of Ca is wide enough to take in part of the neighbours' states, so its weight at the Fermi level can be too high.", "These states are calculated without spin–orbit coupling, which would split Sn 5p.", "The remaining notes are on the crystal's structure and ground state.", "r²SCAN puts the magnetic metals Cr, Fe and Co too low in energy beside many of their compounds, so one that has been made can seem unstable, most of all where that element is among its competing phases."], "caution": "The crystal's structure or ground state is in some doubt; see the notes after the results.", "values": {"filled_shells": {"Co 3d": {"electrons_per_atom": 8.1, "centre_eV": -1.46, "lower_mark_eV": -2.8, "upper_mark_eV": -0.5}, "Sn 5s": {"electrons_per_atom": 1.6, "centre_eV": -7.36, "lower_mark_eV": -9.5, "upper_mark_eV": -3.3}, "Sn 5p": {"electrons_per_atom": 3.1, "centre_eV": -2.6, "lower_mark_eV": -6.3, "upper_mark_eV": -0.7}}, "states_at_the_fermi_level_per_eV_per_atom": 0.47, "mean_states_per_eV_per_atom_in_ranges_from_the_fermi_level": {"−1.5 to 0 eV": 0.85, "−0.3 to 0 eV": 0.59, "0 to 0.3 eV": 0.53, "0 to 1.5 eV": 0.38}, "shares_at_the_fermi_level_percent": {"Sn 5p": 37, "Co 3d": 36, "Ca 3d": 17, "Sn 5s": 5, "the rest": 5}, "states_at_the_fermi_level_per_eV_per_atom_of_its_element": {"Ca 3d": 0.28, "Co 3d": 1.0, "Sn 5s": 0.042, "Sn 5p": 0.32}}, "structure": {"cell": {"a": 11.145, "c": 4.609}, "sites": [["Ca", "1a", 0, 0, 0], ["Ca", "2f", 0, 0.5, 0.5], ["Ca", "4k", 0.3301, 0.3383, 0.5], ["Co", "4j", 0.1176, 0.7247, 0], ["Sn", "1c", 0.5, 0.5, 0], ["Sn", "4j", 0.1116, 0.281, 0], ["Sn", "4j", 0.2119, 0.5213, 0], ["Sn", "4k", 0.0765, 0.8042, 0.5]], "relaxed_in": "r²SCAN", "starting_structure": "a guess, made by putting other elements into another crystal's structure, and relaxing or resizing it with learned potentials"}, "ground_state": {"method": "r²SCAN", "program": "our DFT code", "energy_above_hull_meV_per_atom": 68, "magnetic_order": "antiferromagnetic"}, "notes_on_the_results": {"notes": ["Within 1.5 eV of the Fermi level the density of states, per eV and atom and averaged over about 0.1 eV, is highest (1.13) at −1.35 eV. It stays above half of that from −2.78 to −0.08 eV, which reaches beyond those 1.5 eV. Within 1.5 eV of the Fermi level it is lowest (0.26) at +1.30 eV.", "The remaining notes are on the crystal's structure and ground state.", "Only some starts reach its moments, and DFT often gives such a metal moments that the real one lacks, so this one's may not be real."]}, "run_times": {"this_property": ["Our DFT code, r²SCAN single point with density of states, 2 runs (48 atoms, 4×4×4 k-mesh, 252-point k-mesh for the density of states, spin-polarised): 5.2 to 12 min each on 16 vCPUs.", "Of these, the runs added for the analysis of the shells (methods run: r²SCAN) used 83 vCPU-minutes.", "Of these, the runs added for the analysis of the Fermi level (methods run: r²SCAN) used 3.2 vCPU-hours.", "A calculation may also rest on runs that weren't added for it."]}}